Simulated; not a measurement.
{"formula": "Bi4Te3Se3", "space_group": "R3m", "property": "infrared spectrum", "method": {"name": "r²SCAN+rVV10, from the harmonic vibrations at Γ and the Born charges, with the response to a field in r²SCAN", "program": "dft", "known_error": "In our tests of r²SCAN on 200 measured infrared and Raman lines of 41 crystals, half of the frequencies were within 1.6% and nine in ten within 7%, soft ones worst, but no intensity was compared with a measurement."}, "notes": ["By symmetry, the optical modes are 9A1 + 9E, seen in both Raman and infrared spectra.", "Only a few kinds of bond are examined in naming a mode's motion, so it may also stretch others.", "The lines are at their harmonic, transverse frequencies. Stability away from Γ wasn't calculated. Intensities are areas, averaged over directions and for a mole of the formula as it's written. A relative one has the largest as 100. Brackets give the direction of the field that is absorbed. Only the main shares of the kinetic energy are given.", "r²SCAN can greatly overstate the polar distortion of a salt of Pb or Bi, and the frequencies and the static permittivity may then be well off.", "The remaining notes are on the crystal's structure and ground state.", "The ground state's two gaps alone don't show whether spin–orbit coupling has inverted the bands.", "Without spin–orbit coupling, the gap in r²SCAN+rVV10 of a compound of Pb, Bi or Po can be far wider than the real one, as it is in PbTe and Bi₂Te₃.", "With spin–orbit coupling a gap in r²SCAN+rVV10 is usually too narrow, unless the bands are inverted, so it needn't be nearer the real one than the gap without."], "caution": "Some of these results are doubtful; see the notes after them.", "values": {"infrared_active_lines": 18, "strongest_line_cm-1": 73, "its_intensity_km_per_mol": 4011, "total_intensity_km_per_mol": 4739, "highest_polar_longitudinal_frequency_cm-1": 166, "lines": [{"frequency_cm-1": 15, "symmetry": "E (⊥ c)", "relative_intensity": 0, "raman_active": true, "kinetic_energy": "Bi 66%, Te 22%"}, {"frequency_cm-1": 24, "symmetry": "A1 (∥ c)", "relative_intensity": 0, "raman_active": true, "kinetic_energy": "Bi 59%, Te 24%, Se 17%"}, {"frequency_cm-1": 36, "symmetry": "E (⊥ c)", "relative_intensity": 0, "raman_active": true, "kinetic_energy": "Bi 73%, Te 24%"}, {"frequency_cm-1": 37, "symmetry": "E (⊥ c)", "relative_intensity": 0, "raman_active": true, "kinetic_energy": "Bi 77%, Te 19%"}, {"frequency_cm-1": 58, "symmetry": "A1 (∥ c)", "relative_intensity": 0, "raman_active": true, "kinetic_energy": "Bi 55%, Te 41%"}, {"frequency_cm-1": 65, "symmetry": "A1 (∥ c)", "relative_intensity": 0, "raman_active": true, "kinetic_energy": "Bi 60%, Te 28%"}, {"frequency_cm-1": 73, "symmetry": "E (⊥ c)", "relative_intensity": 100, "raman_active": true, "kinetic_energy": "Se 49%, Bi 38%", "motion": "stretches Bi–Se"}, {"frequency_cm-1": 86, "symmetry": "E (⊥ c)", "relative_intensity": 4, "raman_active": true, "kinetic_energy": "Se 44%, Bi 32%, Te 23%", "motion": "stretches Bi–Se"}, {"frequency_cm-1": 111, "symmetry": "E (⊥ c)", "relative_intensity": 0, "raman_active": true, "kinetic_energy": "Te 69%, Bi 28%", "motion": "stretches Bi–Te"}, {"frequency_cm-1": 115, "symmetry": "E (⊥ c)", "relative_intensity": 0, "raman_active": true, "kinetic_energy": "Te 61%, Bi 21%, Se 18%", "motion": "stretches Bi–Te"}, {"frequency_cm-1": 120, "symmetry": "E (⊥ c)", "relative_intensity": 0, "raman_active": true, "kinetic_energy": "Se 56%, Te 41%"}, {"frequency_cm-1": 134, "symmetry": "E (⊥ c)", "relative_intensity": 0, "raman_active": true, "kinetic_energy": "Se 93%", "motion": "stretches Bi–Se"}, {"frequency_cm-1": 137, "symmetry": "A1 (∥ c)", "relative_intensity": 6, "raman_active": true, "kinetic_energy": "Se 79%, Te 18%", "motion": "stretches Bi–Se"}, {"frequency_cm-1": 143, "symmetry": "A1 (∥ c)", "relative_intensity": 2, "raman_active": true, "kinetic_energy": "Se 49%, Te 39%", "motion": "stretches Bi–Se and Bi–Te"}, {"frequency_cm-1": 149, "symmetry": "A1 (∥ c)", "relative_intensity": 4, "raman_active": true, "kinetic_energy": "Te 44%, Bi 38%, Se 18%", "motion": "stretches Bi–Te"}, {"frequency_cm-1": 158, "symmetry": "A1 (∥ c)", "relative_intensity": 0, "raman_active": true, "kinetic_energy": "Te 54%, Bi 46%", "motion": "stretches Bi–Te"}, {"frequency_cm-1": 163, "symmetry": "A1 (∥ c)", "relative_intensity": 0, "raman_active": true, "kinetic_energy": "Se 42%, Bi 36%, Te 22%", "motion": "stretches Bi–Se"}, {"frequency_cm-1": 166, "symmetry": "A1 (∥ c)", "relative_intensity": 0, "raman_active": true, "kinetic_energy": "Se 61%, Bi 35%", "motion": "stretches Bi–Se"}]}, "structure": {"cell": {"a": 4.264, "c": 60.932}, "sites": [["Bi", "3a", 0, 0, 0], ["Bi", "3a", 0, 0, 0.1012], ["Bi", "3a", 0, 0, 0.4961], ["Bi", "3a", 0, 0, 0.6054], ["Te", "3a", 0, 0, 0.1919], ["Te", "3a", 0, 0, 0.6957], ["Te", "3a", 0, 0, 0.9095], ["Se", "3a", 0, 0, 0.3024], ["Se", "3a", 0, 0, 0.4101], ["Se", "3a", 0, 0, 0.7985]], "relaxed_in": "r²SCAN+rVV10", "starting_structure": "a calculated one from the Materials Project"}, "ground_state": {"method": "r²SCAN+rVV10", "program": "dft", "energy_above_hull_meV_per_atom": 1, "magnetic_order": "none"}, "notes_on_the_results": {"notes": ["The Born charges, as means over directions and each element's atoms, are 5.25 for Bi, −2.54 for Te and −4.47 for Se. A line's dipole needn't follow from the mean Born charges, since their principal values run from 2.65 to 7.23 for Bi, from −3.65 to −0.48 for Te and from −5.82 to −1.03 for Se.", "The lowest vibration at Γ, at 15 cm⁻¹, is too near zero to tell whether the crystal would distort.", "Spin–orbit coupling more than halves the gap in r²SCAN+rVV10, so these values, which leave it out, may be far off."]}, "run_times": {"this_property": ["r²SCAN+rVV10 finite-difference Γ-point phonons with their ground state (10 atoms, 169 k-points): 2.2 min on 16 vCPUs (AMD EPYC).", "r²SCAN DFPT permittivity and Born charges with their ground state (10 atoms, 169 k-points, further k-points of its own for the field's response): 2.0 min on 16 vCPUs (AMD EPYC).", "Together these used 67 vCPU-minutes."]}}